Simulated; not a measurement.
{"material": "amorphous SiO₂/largely crystalline HfO₂ with an oxide layer of 75% Sc and 25% C", "family": "dipole layers between amorphous silica and largely crystalline hafnia", "design": {"dopant": "Sc", "codopant": "C", "share": 25}, "added_cations_1e14_per_cm2": {"C": 1.81, "Sc": 5.44}, "method": "Learned potentials made this structure. NEP89 quenched the two films, and PET-MAD relaxed them, and then, with every mass set to 25 u, melted the middle of the stack at 5000 K, held it at 3200 K for 4.5 ps, cooled it to 1400 K in 9 ps and then to 100 K, and relaxed it. r²SCAN at 500 eV (PAW, Γ point, dipole correction) then relaxed it for up to 12 steps, towards 0.12 eV/Å. Atoms tagged 0 stayed where the potentials put them, and those tagged 2 moved as one body. The undoped stacks' and crystalline oxides' values were calculated beforehand in the DFT code, with the same PAW files. A threshold shift is the vacuum step of a blank, which is the same stack with a layer of HfO₂, less this stack's. In trials with C alone, no chain of bonds joined the silica to the hafnia in 12 of 16 cells. The shift of such a cell is that of two separate faces with the oxide between them, and not of a bonded gate stack. About half of the carbon was free CO₂.", "check_against_measurements": "This method missed its check: for six elements, differences between mean shifts were 0.32 V off, where 0.25 was allowed and predicting no change gives 0.44. That supports a large change's direction, and not its size. The other quantities are unchecked. No measured shift was compared for C. Measured with Sc alone, in other stacks: −0.05 V for a whole film of its oxide, with fixed charge taken out (Adachi et al., ECS Transactions 11(4), 157, 2007).", "limits": "There is no silicon channel, gate metal or fixed charge, and the layer was put at the interface by hand. The potentials have no explicit long-range electrostatics. PET-MAD's energies favour large dipoles more than r²SCAN's do, so it probably exaggerates differences between layers. The slab's free faces can set its gap. The melt's height is fixed by an assumed volume for each oxide, which the added thickness mostly repeats.", "note": "This is one small glass. Its step scatters from glass to glass by 0.6 to 1.2 V, depending on the layer, so only the mean of many is a prediction. A state's shares are as the DFT code divides it among the atoms, and another division would give other shares.", "zero_of_the_shifts": "The blank only adds HfO₂ to HfO₂, which should shift nothing, yet its vacuum step lies 0.26 ± 0.05 V from that of the stack with no layer, for an unknown cause. So the zero of these shifts is unsure by about that much, and those from the blank were mostly more negative than the measured ones. This layer's mean shift is negative from the blank and positive from the stack with no layer, so the calculation doesn't show which way it moves a threshold.", "threshold_shift_of_all_cells_V": {"mean": -0.112, "standard_error": 0.085, "cells": 128, "mean_from_the_stack_with_no_layer": 0.152}, "r2SCAN": {"vacuum_step_hafnia_less_silica_eV": -1.619, "slab_gap_eV": 4.389, "highest_filled_state_shares": {"Si": 0.0, "O": 0.95, "Hf": 0.04, "C": 0.0, "Sc": 0.0}, "lowest_empty_state_shares": {"Si": 0.0, "O": 0.33, "Hf": 0.23, "C": 0.0, "Sc": 0.45}, "threshold_shift_V": -0.298, "largest_force_left_eV_per_angstrom": 0.093, "dopants": {"C": {"effective_coordination_number": 2.48, "oxygen_bond_angstrom": 1.221, "share_of_its_oxygens_on_Si": 0.0, "share_of_its_oxygens_on_Hf": 0.0}, "Sc": {"effective_coordination_number": 4.93, "oxygen_bond_angstrom": 2.072, "share_of_its_oxygens_on_Si": 0.15, "share_of_its_oxygens_on_Hf": 0.77}}, "Si_O_Si_bridges": 45, "oxygens_on_one_Si": 6, "O_O_bonds": 0}, "structure_from_the_learned_potentials": {"cell_angstrom": [10.5, 10.5, 29.0], "elements": "Si Si O O Si O Si O O O O O Si O O O Si O O O O Si O O Si O O O O O Si O O O O O O Si O O Si O O O Si O O O O O O Si O Si O O O Si O Si Si O Si Si Si Si Si O Si O Si O O O O Hf O Hf O O Hf O O Hf Hf Hf O Hf Hf O Hf O O O O O O O O Hf Hf O O O Hf Hf O Hf O O O O O Hf O O Hf Hf O O O Hf O O O O O Hf O O O Hf Hf O O O O Hf Hf Hf O O O O O O C O Sc O Sc O O O Sc C O Sc Sc O O O Sc O O", "tags": "111011001010100101001111001110011000111011100111001000000111101000000110222122221111121121111222212122212212221121122211112111211122212211212121111111111111111111111", "positions_angstrom": [[9.728, 7.833, 11.43], [9.975, 4.838, 11.362], [9.404, 7.803, 9.862], [8.092, 8.083, 7.697], [0.138, 2.618, 9.063], [8.334, 7.815, 12.308], [3.524, 4.917, 7.722], [3.116, 3.634, 6.778], [1.628, 9.89, 9.961], [4.098, 6.416, 5.23], [4.129, 3.227, 11.303], [0.769, 2.7, 5.801], [2.38, 7.314, 14.27], [2.774, 8.664, 6.2], [2.64, 6.227, 7.363], [7.645, 1.484, 9.661], [5.498, 5.743, 5.862], [0.088, 3.903, 10.142], [1.29, 6.825, 5.274], [4.812, 10.078, 5.794], [3.803, 8.442, 10.387], [4.452, 4.618, 10.52], [0.014, 6.389, 11.63], [3.715, 0.57, 10.746], [6.309, 0.128, 5.988], [5.06, 5.32, 7.369], [5.548, 8.088, 12.356], [4.248, 5.952, 11.378], [3.417, 4.629, 9.286], [6.863, 2.955, 7.432], [2.055, 2.389, 6.757], [5.16, 2.021, 9.184], [2.966, 7.602, 12.791], [10.346, 6.828, 7.616], [1.585, 2.335, 8.315], [8.13, 5.674, 8.71], [0.962, 1.02, 12.234], [7.375, 0.797, 11.129], [5.981, 1.433, 11.668], [6.619, 6.899, 5.806], [0.576, 0.134, 10.948], [10.343, 1.238, 9.908], [6.766, 7.042, 10.398], [3.594, 10.123, 8.229], [2.75, 7.057, 5.969], [8.357, 4.96, 11.172], [6.013, 4.564, 10.049], [7.139, 9.69, 10.925], [6.418, 1.572, 5.229], [9.166, 7.465, 5.374], [10.367, 9.294, 11.642], [3.431, 10.082, 6.623], [10.021, 4.987, 5.864], [7.791, 7.989, 6.089], [2.642, 0.963, 6.259], [6.151, 4.342, 5.255], [6.517, 0.387, 7.573], [4.141, 7.536, 11.707], [1.642, 8.72, 14.603], [3.222, 9.854, 9.791], [4.72, 1.817, 10.74], [9.66, 3.036, 7.784], [7.288, 5.533, 10.09], [9.029, 7.041, 8.536], [10.364, 6.546, 6.004], [6.956, 3.012, 5.798], [6.589, 1.735, 8.459], [8.534, 3.008, 5.402], [9.867, 3.431, 6.21], [9.323, 2.631, 14.858], [6.944, 8.202, 11.526], [7.341, 9.453, 5.536], [6.078, 7.421, 23.765], [8.47, 9.17, 21.757], [3.27, 0.42, 23.712], [2.636, 5.247, 16.201], [5.749, 2.171, 21.954], [9.887, 0.417, 22.243], [6.077, 0.421, 23.765], [3.221, 9.172, 21.755], [0.492, 9.303, 16.016], [6.86, 9.153, 17.871], [4.411, 5.804, 18.048], [3.119, 2.234, 19.658], [0.472, 3.969, 18.398], [7.222, 9.17, 23.342], [9.572, 7.481, 20.118], [8.177, 2.182, 19.574], [4.636, 7.421, 22.238], [6.872, 4.508, 16.513], [0.496, 0.54, 18.579], [10.097, 7.597, 16.451], [2.427, 3.07, 14.064], [5.749, 5.67, 21.953], [3.22, 2.172, 21.756], [0.828, 0.417, 23.768], [3.22, 5.674, 21.756], [3.958, 3.89, 16.34], [8.518, 3.922, 23.717], [8.266, 5.551, 19.697], [1.974, 5.668, 23.343], [6.077, 3.922, 23.767], [0.498, 9.169, 21.955], [1.861, 4.059, 19.869], [7.223, 5.67, 23.343], [1.973, 2.168, 23.343], [0.322, 0.747, 16.477], [7.222, 2.17, 23.343], [0.828, 3.919, 23.771], [3.269, 3.92, 23.711], [7.122, 7.22, 19.471], [1.463, 9.233, 17.863], [8.47, 2.172, 21.759], [2.997, 9.134, 19.632], [8.883, 9.958, 15.489], [3.27, 7.421, 23.714], [9.886, 7.418, 22.243], [4.637, 3.922, 22.239], [4.419, 0.394, 20.125], [9.588, 3.814, 20.121], [4.36, 3.944, 20.02], [3.092, 5.725, 19.649], [0.498, 5.668, 21.956], [4.338, 9.237, 18.105], [1.626, 2.212, 18.277], [9.42, 9.346, 18.132], [0.497, 2.169, 21.958], [5.638, 0.344, 18.428], [4.408, 7.468, 20.091], [9.616, 0.502, 20.099], [0.83, 7.418, 23.768], [1.974, 9.167, 23.342], [9.886, 3.918, 22.244], [7.07, 0.403, 19.873], [8.519, 7.421, 23.718], [8.519, 0.419, 23.716], [3.934, 1.392, 14.601], [8.168, 9.1, 19.665], [4.637, 0.422, 22.24], [8.878, 1.373, 16.281], [5.748, 9.171, 21.952], [1.939, 0.358, 19.932], [8.47, 5.673, 21.758], [7.113, 3.918, 19.259], [1.871, 7.454, 19.814], [8.516, 1.16, 12.171], [3.193, 2.239, 14.346], [0.782, 4.144, 16.313], [5.29, 3.911, 17.816], [8.393, 5.594, 15.302], [0.321, 7.355, 18.476], [4.543, 2.023, 18.179], [6.942, 6.74, 16.542], [3.477, 6.906, 15.398], [10.196, 4.732, 14.804], [7.398, 5.574, 16.112], [9.611, 5.595, 18.258], [9.983, 2.05, 12.994], [5.486, 7.517, 18.274], [10.238, 4.064, 12.769], [7.212, 1.498, 17.514], [1.392, 5.982, 14.476], [8.239, 8.405, 16.55], [1.752, 5.751, 17.98], [9.578, 2.265, 18.071]]}, "structure_after_r2SCAN": {"cell_angstrom": [10.5, 10.5, 29.0], "elements": "Si Si O O Si O Si O O O O O Si O O O Si O O O O Si O O Si O O O O O Si O O O O O O Si O O Si O O O Si O O O O O O Si O Si O O O Si O Si Si O Si Si Si Si Si O Si O Si O O O O Hf O Hf O O Hf O O Hf Hf Hf O Hf Hf O Hf O O O O O O O O Hf Hf O O O Hf Hf O Hf O O O O O Hf O O Hf Hf O O O Hf O O O O O Hf O O O Hf Hf O O O O Hf Hf Hf O O O O O O C O Sc O Sc O O O Sc C O Sc Sc O O O Sc O O", "tags": "111011001010100101001111001110011000111011100111001000000111101000000110222122221111121121111222212122212212221121122211112111211122212211212121111111111111111111111", "positions_angstrom": [[9.746, 7.848, 11.417], [9.993, 4.858, 11.343], [9.406, 7.815, 9.854], [8.092, 8.083, 7.697], [0.142, 2.626, 9.057], [8.357, 7.825, 12.301], [3.524, 4.917, 7.722], [3.116, 3.634, 6.778], [1.651, 9.885, 9.971], [4.098, 6.416, 5.23], [4.136, 3.228, 11.308], [0.769, 2.7, 5.801], [2.452, 7.441, 14.23], [2.774, 8.664, 6.2], [2.64, 6.227, 7.363], [7.656, 1.502, 9.656], [5.498, 5.743, 5.862], [0.095, 3.922, 10.118], [1.29, 6.825, 5.274], [4.812, 10.078, 5.794], [3.854, 8.437, 10.338], [4.457, 4.621, 10.525], [0.035, 6.407, 11.608], [3.745, 0.557, 10.757], [6.309, 0.128, 5.988], [5.06, 5.32, 7.369], [5.574, 8.104, 12.339], [4.258, 5.956, 11.391], [3.422, 4.636, 9.289], [6.863, 2.955, 7.432], [2.055, 2.389, 6.757], [5.167, 2.023, 9.193], [2.988, 7.681, 12.733], [10.346, 6.828, 7.616], [1.585, 2.335, 8.315], [8.13, 5.674, 8.71], [0.995, 1.027, 12.217], [7.406, 0.829, 11.133], [6.005, 1.451, 11.676], [6.619, 6.899, 5.806], [0.591, 0.141, 10.935], [10.357, 1.248, 9.906], [6.786, 7.058, 10.393], [3.594, 10.123, 8.229], [2.75, 7.057, 5.969], [8.372, 4.977, 11.173], [6.02, 4.573, 10.062], [7.178, 9.718, 10.938], [6.418, 1.572, 5.229], [9.166, 7.465, 5.374], [10.372, 9.313, 11.628], [3.431, 10.082, 6.623], [10.021, 4.987, 5.864], [7.791, 7.989, 6.089], [2.642, 0.963, 6.259], [6.151, 4.342, 5.255], [6.517, 0.387, 7.573], [4.177, 7.552, 11.671], [1.717, 8.846, 14.561], [3.243, 9.853, 9.79], [4.737, 1.817, 10.75], [9.66, 3.036, 7.784], [7.295, 5.542, 10.094], [9.029, 7.041, 8.536], [10.364, 6.546, 6.004], [6.956, 3.012, 5.798], [6.589, 1.735, 8.459], [8.534, 3.008, 5.402], [9.867, 3.431, 6.21], [9.497, 2.763, 14.884], [6.973, 8.223, 11.516], [7.341, 9.453, 5.536], [6.38, 7.663, 23.801], [8.773, 9.412, 21.793], [3.573, 0.662, 23.748], [2.783, 5.429, 16.189], [6.052, 2.412, 21.99], [10.19, 0.659, 22.279], [6.38, 0.663, 23.801], [3.523, 9.413, 21.791], [0.735, 9.516, 16.064], [7.126, 9.376, 17.92], [4.741, 6.023, 18.1], [3.406, 2.46, 19.693], [0.741, 4.171, 18.457], [7.524, 9.412, 23.378], [9.891, 7.774, 20.129], [8.456, 2.412, 19.628], [4.938, 7.662, 22.274], [7.114, 4.72, 16.505], [0.779, 0.755, 18.616], [10.323, 7.84, 16.575], [2.052, 2.889, 14.152], [6.052, 5.912, 21.989], [3.522, 2.413, 21.792], [1.131, 0.659, 23.804], [3.522, 5.916, 21.792], [4.132, 4.114, 16.35], [8.821, 4.163, 23.753], [8.544, 5.774, 19.734], [2.276, 5.909, 23.379], [6.38, 4.163, 23.802], [0.801, 9.411, 21.991], [2.154, 4.284, 19.913], [7.525, 5.912, 23.379], [2.276, 2.41, 23.379], [0.618, 0.97, 16.501], [7.525, 2.411, 23.379], [1.13, 4.16, 23.807], [3.571, 4.162, 23.747], [7.442, 7.461, 19.508], [1.717, 9.428, 17.921], [8.772, 2.413, 21.794], [3.278, 9.355, 19.671], [9.175, 10.159, 15.485], [3.572, 7.663, 23.75], [10.188, 7.66, 22.279], [4.939, 4.163, 22.275], [4.711, 0.633, 20.162], [9.877, 4.04, 20.164], [4.656, 4.168, 20.056], [3.408, 5.932, 19.682], [0.8, 5.91, 21.992], [4.608, 9.466, 18.142], [1.909, 2.433, 18.32], [9.643, 9.751, 18.11], [0.8, 2.41, 21.994], [5.915, 0.574, 18.472], [4.716, 7.703, 20.13], [9.912, 0.737, 20.153], [1.132, 7.66, 23.804], [2.277, 9.409, 23.378], [10.188, 4.16, 22.28], [7.353, 0.642, 19.923], [8.822, 7.662, 23.754], [8.822, 0.661, 23.752], [3.632, 1.26, 14.637], [8.479, 9.365, 19.697], [4.94, 0.664, 22.276], [9.147, 1.541, 16.353], [6.051, 9.413, 21.988], [2.228, 0.578, 19.966], [8.772, 5.914, 21.794], [7.411, 4.149, 19.28], [2.188, 7.656, 19.858], [8.553, 1.214, 12.168], [2.85, 2.075, 14.401], [0.96, 4.336, 16.366], [5.541, 4.138, 17.789], [8.666, 5.776, 15.313], [0.646, 7.528, 18.523], [4.822, 2.251, 18.207], [7.248, 6.947, 16.575], [3.57, 7.09, 15.356], [10.373, 4.773, 14.782], [7.672, 5.779, 16.123], [9.902, 5.813, 18.323], [10.045, 2.077, 13.0], [5.78, 7.744, 18.334], [10.29, 4.089, 12.739], [7.48, 1.706, 17.551], [1.51, 6.083, 14.446], [8.486, 8.652, 16.589], [2.045, 5.942, 18.014], [9.855, 2.472, 18.121]]}, "run_times": ["melt and quench of 2 cells with the learned potential PET-MAD, 64 runs (165 atoms): 2,082 to 5,912 s each on 4 vCPUs (AMD EPYC, Intel Xeon).", "r²SCAN relaxation, 128 runs (165 atoms): 123 to 1,053 s each on 16 vCPUs (AMD EPYC, Intel Xeon).", "HSE06 single point, 4 runs (165 atoms): 531 to 640 s each on 16 vCPUs (AMD EPYC, Intel Xeon)."]}